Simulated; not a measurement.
{"formula": "Y3Ga4Ge2", "space_group": "C2/m", "property": "optical response and colour of a metal", "method": {"name": "r²SCAN", "program": "dft", "known_error": "In our tests on 21 metals, its reflectance near 633 nm missed the measured one by 4 percentage points in the median, but by 19 to 28 in copper, TiN and AuAl₂, and in an earlier test by 38 in VN."}, "notes": ["The spectrum is that of independent particles, without local fields or spin–orbit coupling. The free electrons' damping isn't calculated, but taken as 0.1 eV. The transitions between bands are smeared by 0.1 eV, and their lifetimes, which would smooth peaks and dips, are left out.", "A reflectance is a flat surface's at normal incidence, and the colour is that of its mirror reflection in daylight. They and ε are means over polarisations. The film is free-standing and has that mean ε, and the sunlight is AM1.5G. The sphere is far smaller than the wavelength, and a value for a range is a mean over photon energy. The dip is the lowest clear local minimum from 390 to 750 nm, and its place is only rough.", "The lowest plasmon is taken as the first energy at which ε₁ rises through zero with an ε₂ under 2, or under 5 if that zero is sharp. The strongest peak of energy loss can lie far higher. Over 8 eV ε₁ often grazes zero, so the plasmon can be many eV wide, and another zero could have counted. Its energy hasn't been tested against measurement."], "structure": {"cell": {"a": 11.056, "b": 4.132, "c": 8.299, "beta": 99.7}, "sites": [["Y", "2a", 0, 0, 0], ["Y", "4i", 0.333, 0, 0.3325], ["Ga", "4i", 0.0298, 0, 0.3659], ["Ga", "4i", 0.2965, 0, 0.9662], ["Ge", "4i", 0.3687, 0, 0.7023]], "relaxed_in": "r²SCAN", "starting_structure": "a calculated one from the Alexandria database"}, "values": {"unscreened_plasma_energy_of_free_electrons_eV": 3.83, "least_unscreened_plasma_energy_over_polarisations_eV": 3.64, "polarisation_of_plasmon_and_onset": "none, as they are those of the mean ε", "lowest_plasmon_eV": 14.74, "interband_onset_eV": null, "reflectance_percent": {"450 nm": 48, "550 nm": 53, "633 nm": 53, "650 nm": 53}, "permittivity_at_633_nm": {"ε1": 5.3, "ε2": 24}, "dip_in_reflectance": {"wavelength_nm": 420, "reflectance_percent": 47}, "interband_ε2": {"0.5 eV": 20, "0.75 eV": 11, "1 eV": 19, "1.25 eV": 24, "1.5 eV": 25, "2 eV": 23, "3 eV": 16, "5 eV": 9.6}, "colour_CIELAB": {"L*": 77, "a*": 0, "b*": 4, "C*": 4}, "sunlight_absorbed_by_an_opaque_piece_percent": 48, "daylight_through_a_10_nm_film_percent": 21, "width_of_hyperbolic_range_eV": 0.0, "absorption_of_a_small_sphere_in_water_um2_per_um3": {"400 to 700 nm": 13, "700 to 1350 nm": 4.3}, "mean_interband_ε2_from_800_to_2500_nm": 19}, "ground_state": {"method": "r²SCAN", "program": "dft", "energy_above_hull_meV_per_atom": 1, "magnetic_order": "none"}, "notes_on_the_results": {"notes": ["The free electrons' plasma energy is 3.83 eV (4.0 at 6° from c, 3.8 along b and 3.6 nearly perpendicular to the bc plane). The mean ε₁ first rises through zero at 0.74 eV, but with an ε₂ of 15 that is too damped to count as a plasmon. The lowest zero that is sharp, or has little loss, is the plasmon at 14.74 eV.", "Up to 8 eV, the mean ε₂ of the transitions between bands has a local peak of 25 at 1.6 eV. It is already over 1 at 0.3 eV, the lowest energy that is looked at, so no onset is given. A clear window, in which it stays under 1 just above the plasmon, is looked for only where the plasmon lies under 5 eV.", "At 633 nm, depending on the polarisation, the reflectance runs from 52 to 55%, a contrast of 3 points.", "The absorption of a small sphere of it in water has no strong, clear peak between 0.5 and 5 eV, but rises to 52 μm² per μm³ by 5 eV. The sphere's plasmon needs ε₁ near −3.5 and a small ε₂.", "From 3.05 eV to 3.39 eV, ε₁ is negative for one polarisation and positive for another, and that is the widest of several such stretches. But to count as hyperbolic it has to be larger in size than ε₂ in both, and no such range is 0.05 eV wide. Within that stretch it comes nearest at 3.24 eV, where ε is −0.34 + 12i at 28° from a and 3.6 + 21i along b."]}, "run_times": {"this_property": ["r²SCAN single point with independent-particle optics (9 atoms, 384 k-points, 126 bands, k·p interpolation between the k-points): 46 s on 16 vCPUs (AMD EPYC)."]}}